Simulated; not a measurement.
{"formula": "Hf2ON2", "space_group": "P1", "property": "band gap", "method": {"name": "HSE06, without phonons or spin–orbit coupling, but for the values that name the coupling", "program": "dft", "known_error": "In our tests on 150 semiconductors to which it gave 1 to 4 eV, HSE06 missed the measured gap by 0.3 eV on average, and was up to about 1 eV too narrow in ionic ones."}, "notes": ["HSE06's band edges were sought on its k-mesh, at points where the ground state's bands lie at or near their edges, and where its own levels pointed to a narrower gap. So a place that symmetry doesn't fix is usually taken from those bands, and is only rough.", "The change that spin–orbit coupling makes to the gap is from HSE06 made self-consistent with it.", "Coordinates of k are in the reciprocal axes of the conventional cell."], "values": {"band_gap_eV": 3.07, "gap_type": "indirect", "valence_top_at": "near k = (0.34, 0.25, −0.32)", "conduction_bottom_at": "Γ", "least_direct_gap_eV": 3.22, "least_direct_gap_at": "near k = (0, 0.07, 0)", "band_gap_with_spin_orbit_eV": 3.05, "least_direct_gap_with_spin_orbit_eV": 3.2}, "structure": {"cell": {"a": 8.697, "b": 8.702, "c": 8.706, "alpha": 109.49, "beta": 109.45, "gamma": 109.38}, "sites": [["Hf", "1a", 0, 0, 0], ["Hf", "1a", 0.0023, 0.4956, 0.5112], ["Hf", "1a", 0.0322, 0.2481, 0.7207], ["Hf", "1a", 0.2203, 0.46, 0.1815], ["Hf", "1a", 0.243, 0.7064, 0.974], ["Hf", "1a", 0.2642, 0.2224, 0.4714], ["Hf", "1a", 0.2854, 0.9598, 0.7561], ["Hf", "1a", 0.4551, 0.1708, 0.2115], ["Hf", "1a", 0.4977, 0.4266, 0.938], ["Hf", "1a", 0.5023, 0.9247, 0.4422], ["Hf", "1a", 0.5427, 0.7409, 0.7184], ["Hf", "1a", 0.7158, 0.4583, 0.6854], ["Hf", "1a", 0.7402, 0.192, 0.9618], ["Hf", "1a", 0.7535, 0.7219, 0.4807], ["Hf", "1a", 0.7946, 0.9717, 0.2616], ["Hf", "1a", 0.9758, 0.6775, 0.2289], ["O", "1a", 0.0224, 0.9357, 0.2371], ["O", "1a", 0.2387, 0.1627, 0.6969], ["O", "1a", 0.2841, 0.6959, 0.73], ["O", "1a", 0.5255, 0.9452, 0.1945], ["O", "1a", 0.7107, 0.6779, 0.193], ["O", "1a", 0.721, 0.4366, 0.4241], ["O", "1a", 0.7698, 0.4561, 0.9414], ["O", "1a", 0.986, 0.4379, 0.2406], ["N", "1a", 0.0151, 0.2475, 0.4546], ["N", "1a", 0.0264, 0.7547, 0.5018], ["N", "1a", 0.2094, 0.9355, 0.9593], ["N", "1a", 0.2148, 0.7234, 0.2085], ["N", "1a", 0.2606, 0.2531, 0.2426], ["N", "1a", 0.3019, 0.4855, 0.9837], ["N", "1a", 0.4771, 0.4812, 0.7123], ["N", "1a", 0.4802, 0.6604, 0.4343], ["N", "1a", 0.4943, 0.1784, 0.4803], ["N", "1a", 0.5098, 0.9805, 0.6984], ["N", "1a", 0.5283, 0.2309, 0.0206], ["N", "1a", 0.7406, 0.972, 0.0077], ["N", "1a", 0.785, 0.981, 0.5118], ["N", "1a", 0.7986, 0.7427, 0.7401], ["N", "1a", 0.9754, 0.1991, 0.9232], ["N", "1a", 0.9797, 0.4746, 0.7436]], "relaxed_in": "r²SCAN", "starting_structure": "a calculated one from the Materials Project"}, "ground_state": {"method": "r²SCAN", "program": "dft", "energy_above_hull_meV_per_atom": 1, "band_gap_eV": 2.34, "band_gap_with_spin_orbit_eV": 2.33, "magnetic_order": "none"}, "run_times": {"this_property": ["HSE06 single point with band energies (40 atoms, 3×3×3 k-mesh, bands at 10 k-points): 2.5 min on 32 vCPUs (AMD EPYC).", "HSE06 single point with band energies (40 atoms, 8 k-points, bands at 2 k-points): 85 s on 16 vCPUs (AMD EPYC).", "HSE06+SOC single point with band energies (40 atoms, 8 k-points, bands at 2 k-points): 10 min on 32 vCPUs (AMD EPYC).", "Together these used 7.1 vCPU-hours."]}}